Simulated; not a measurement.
{"formula": "C7H6Cl2N2S", "space_group": "P-1", "property": "orbital make-up of the electronic states", "method": {"name": "r²SCAN+rVV10, with Löwdin's projections of the states", "program": "our DFT code", "known_error": "In our tests on 61 crystals, our DFT code and VASP agreed within 0.05 eV on a centre and 1 point on a share nine times in ten, but another choice of orbitals often changes a share by 10 to 60% of itself, and typically moves a centre by 0.1 eV, or by 0.3 for an early metal's d and 0.7 for a metal's p."}, "notes": ["Our DFT code projects the states on free atoms' orbitals, made orthogonal by Löwdin's method, and our own script averages over energy, so counts and shares are approximate.", "A shell's centre is the mean energy of the middle 80% of its filled states, over all its element's atoms, and its marks are the means around their 10% and 90% points. Its count includes its share of the bonds, so a formally empty shell has one too.", "Energies are from the valence-band top, and states are counted down to −12 eV. A shell may have gaps between its marks, so its centre is a mean and needn't be a level. Weight in a distant band can pull a mark far out, and the centre too.", "The shares of the highest filled and the lowest empty state are means over any states that are degenerate with them. Those within 0.3 eV can differ, since a flatter band nearby can outweigh that state.", "The rest of the states lies in shells that aren't named, such as most elements' outer s, or in no orbital, as between the atoms.", "The remaining notes are on the crystal's structure and ground state.", "In a crystal of molecules, the gap in r²SCAN+rVV10 was typically 35 to 45% narrower than by G₀W₀ in our tests."], "caution": "Some of these results are doubtful; see the notes after them.", "structure": {"cell": {"a": 5.628, "b": 8.439, "c": 9.503, "alpha": 106.07, "beta": 97.28, "gamma": 92.86}, "sites": [["C", "2i", 0.048, 0.4341, 0.259], ["C", "2i", 0.1051, 0.8037, 0.0101], ["C", "2i", 0.1053, 0.2994, 0.0087], ["C", "2i", 0.1601, 0.6701, 0.7592], ["C", "2i", 0.1798, 0.4189, 0.1431], ["C", "2i", 0.2381, 0.7882, 0.8943], ["C", "2i", 0.3665, 0.7704, 0.5834], ["H", "2i", 0.1066, 0.5272, 0.3634], ["H", "2i", 0.1281, 0.9268, 0.6787], ["H", "2i", 0.3171, 1.0065, 0.5783], ["H", "2i", 0.3417, 0.4998, 0.1564], ["H", "2i", 0.3603, 0.5361, 0.6019], ["H", "2i", 0.4033, 0.8665, 0.9095], ["N", "2i", 0.2584, 0.9097, 0.6133], ["N", "2i", 0.3004, 0.6505, 0.643], ["S", "2i", 0.4173, 0.2593, 0.5294], ["Cl", "2i", 0.2074, 0.9491, 0.1776], ["Cl", "2i", 0.2747, 0.2796, 0.8668]], "relaxed_in": "r²SCAN+rVV10", "starting_structure": "a measured one from the Crystallography Open Database"}, "values": {"filled_shells": {"C 2p": {"electrons_per_atom": 2.6, "centre_eV": -5.39, "lower_mark_eV": -9.9, "upper_mark_eV": -1.3}, "H 1s": {"electrons_per_atom": 0.6, "centre_eV": -6.98, "lower_mark_eV": -10.5, "upper_mark_eV": -3.9}, "N 2p": {"electrons_per_atom": 3.9, "centre_eV": -5.92, "lower_mark_eV": -10.3, "upper_mark_eV": -0.8}, "S 3p": {"electrons_per_atom": 4.5, "centre_eV": -1.14, "lower_mark_eV": -4.6, "upper_mark_eV": -0.1}, "Cl 3p": {"electrons_per_atom": 5.0, "centre_eV": -3.61, "lower_mark_eV": -6.9, "upper_mark_eV": -1.7}}, "shares_within_0.3_eV_of_the_valence_band_top_percent": {"S 3p": 68, "C 2p": 12, "N 2p": 12, "Cl 3p": 4, "H 1s": 1, "the rest": 2}, "shares_within_0.3_eV_of_the_conduction_band_bottom_percent": {"C 2p": 81, "S 3p": 3, "N 2p": 3, "Cl 3p": 3, "H 1s": 1, "the rest": 9}, "shares_of_the_highest_filled_state_percent": {"S 3p": 47, "C 2p": 23, "N 2p": 17, "Cl 3p": 11, "the rest": 2}, "shares_of_the_lowest_empty_state_percent": {"C 2p": 83, "N 2p": 3, "S 3p": 3, "H 1s": 2, "Cl 3p": 1, "the rest": 9}}, "ground_state": {"method": "r²SCAN+rVV10", "program": "our DFT code", "energy_above_hull_meV_per_atom": 264, "magnetic_order": "none"}, "notes_on_the_results": {"notes": ["What a shell has below the lowest energy that is counted, as in the 2s bands of N, O and F, is left out, so its count can be short. That limit may run through a band here, so the marks and centres of H 1s and N 2p may depend on it.", "The remaining notes are on the crystal's structure and ground state.", "Its volume ends 6% smaller than in the measured structure from which it began. The calculation leaves out thermal and zero-point expansion."]}, "run_times": {"this_property": ["Our DFT code, r²SCAN+rVV10 single point with density of states (36 atoms, 45 k-points, 420-point k-mesh for the density of states): 66 s on 16 vCPUs (AMD EPYC)."]}}